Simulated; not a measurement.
{"film": "amorphous Ga–Zn oxide (Ga:Zn = 1:1)", "defect": "one H in an oxygen vacancy", "method": "Plane-wave PAW DFT in VASP 6.6.1, with the potentials In_d, Ga_d_GW, Zn, O and H, at 450 eV, in a periodic amorphous cell of about 72 metal atoms, made self-consistent at the one k-point (¼, ¼, ¼). Each run begins with a rough one in PBEsol, which in a charged cell gives a BRMIX warning, as it starts from neutral atoms. Every run is a single point at a structure that r²SCAN relaxed in our DFT code, in a cell that a learned potential had quenched. A defect's structure is a minimum from a search about one site. It needn't be the lowest there, nor its charge the stable one. The cell has one defect for about 100 O, and a uniform background cancels any charge. Its O are matched to the perfect film's by the least movement, which also names any vacant site, and a distance from the defect is from the nearest of that site and its H. r²SCAN and LAK are meta-GGAs, and HSE06 is a screened hybrid. A hyperfine coupling, as ESR or ENDOR sees it, is between the cell's one unpaired electron and a nucleus, with the atoms at rest, scalar relativity and no spin–orbit coupling. It has an isotropic (Fermi contact) part and a dipolar one, and its principal values include both. The core's polarisation is included for O, and left out for the metals. The nuclear g-factors are 5.586 for ¹H, −0.758 for ¹⁷O, 1.231 for ¹¹⁵In, 1.344 for ⁶⁹Ga and 0.350 for ⁶⁷Zn, from PySCF's table. An atom's spin is that within its own sphere, so the atoms' spins add up to less than one, and H's small sphere holds only about 37% of a neutral H atom's. The spread is the share of the atoms over which the spin lies, by the participation ratio of their spins' sizes. The pattern's standard deviation is that in field of all the ESR lines together, resolved splittings included, from the couplings of all the cell's In, Ga and H, taken as those isotopes, over all directions, at a g of 2 and in a much greater field. It isn't one line's width, and where one nucleus gives most of it, ESR may see separate lines. In, Ga and Zn count as bonded to O within 2.65, 2.35 and 2.5 Å, and to H within 2.45, 2.2 and 2.25, and H to O within 1.3.", "film's_making": "The film is modelled by 8 cubic, periodic and stoichiometric cells of 162 atoms, with no surface and no hydrogen of their own. A learned potential cooled each from a melt, at 10 K/ps from 1,900 to 700 K, at no pressure. r²SCAN relaxed the cells to zero pressure, though a cube keeps a shear stress of about 1 GPa, and aged them: it put a vacancy (neutral, and +2) or a proton at each O, or a hydride beside each metal atom, relaxed, undid that and relaxed again, and kept any form that was over 0.04 eV lower with no O–O or metal–metal bond. A wider search can still find lower ones. A sputtered or ALD film isn't made so, and its structure may differ.", "known_errors": "Such a form is almost never the stable one, and many sites have none. Of about 2,100, 99% lay over the mean of the two neighbouring charges in HSE06, and a neutral H atom by 1.7 to 3.2 eV. In eight small radicals in r²SCAN, each element's largest principal values were on average within 3% of those of PySCF with all electrons. In another, whose spin lies in a p orbital of O, r²SCAN's isotropic part there was 50% too large, and HSE06's 4%. At a Zn with spin in its d shell, the core's term that is left out can exceed the isotropic coupling. In six defects' cells in r²SCAN, four k-points moved the largest isotropic coupling by at most 3%, though in three the gap closed, so a larger cell, which wasn't tried, might not hold the electron so. LAK's and HSE06's values are at r²SCAN's structure, and would differ at their own. No second code has repeated a film.", "lab_check": "Against the largest principal values at ten nuclei, of interstitial Zn in ZnSe, H in CaF₂, muonium in MgO and the radicals ZnH, GaO and InO, HSE06's median miss was 5%, with eight within 30%, which passes our bars of 15% and three quarters. r²SCAN's was 5%, and LAK's 6%. But the only Ga and In among them, in GaO and InO, were 46 and 68% too small in HSE06, 30 and 44% in r²SCAN, and 10 and 12% in LAK. We found no measured coupling of a vacancy, or in a film.", "series": "Hyperfine couplings: single H atoms in oxygen vacancies in amorphous Ga–Zn oxide (Ga:Zn = 1:1)", "cell": {"name": "cell 4, site 72", "atoms_with_no_defect": "Ga36 Zn36 O90", "side_Å": 12.64, "film's_density_g/cm³": 5.17}, "charge": "0", "hydrogen_is": "H on metal", "metals_about_the_vacant_site_in_the_perfect_film": "Ga2Zn", "atoms_within_4_Å_of_the_defect_or_described_below,_by_their_numbers_in_this_cell,_xyz_in_Å": "the vacant site: 0.24 -0.18 -0.12; H 161: 0.00 0.00 0.00; Ga 13: -1.41 0.58 -0.56; Zn 39: 1.30 1.08 -0.77; Zn 62: -1.08 -1.30 1.70; O 98: -2.36 -0.06 0.88; O 120: 0.06 1.14 -2.27; O 124: 2.45 0.54 0.88; O 142: 1.98 -2.23 0.13; O 110: 0.64 -0.99 2.58; Ga 19: 2.22 -1.22 1.62; O 73: -1.73 2.38 -0.79; O 130: -2.28 -0.24 -2.02; O 128: 1.26 2.97 -0.04; Ga 1: -0.83 -0.11 -3.26; O 138: -0.63 -3.18 1.16; Zn 42: 0.71 -3.54 -0.33; Zn 68: 1.99 2.36 1.70; O 106: 3.11 1.55 -1.53; O 145: 0.65 1.95 3.06; Ga 15: 3.99 0.57 -0.19; Ga 0: -0.64 3.00 -2.34; Ga 9: 1.01 0.32 3.85; Zn 63: 4.25 -0.85 3.50; O 75: 5.31 -2.01 2.39", "electrons": "one more than O²⁻, OH⁻, H⁻ and H₂ need", "spin's_spread": {"r²SCAN": 0.033, "LAK": 0.034, "HSE06": 0.029}, "atom_with_the_most_spin_in_its_sphere": {"r²SCAN": "Ga 19", "LAK": "Ga 19", "HSE06": "Ga 19"}, "nuclei,_which_are_any_H_and_the_atoms_with_the_most_spin_or_contact_density": [{"nucleus": "¹H of atom 161", "neighbours_(and_how_many_O_each_metal_has)": "Ga at 1.63 Å (4 O), Zn at 1.86 Å (4 O); nearest O at 2.52 and 2.54 Å", "spin_in_s,_p_and_d": {"r²SCAN": "0.002 0.000 0.000", "LAK": "0.002 0.000 0.000", "HSE06": "0.001 0.000 0.000"}, "isotropic_coupling_MHz": {"r²SCAN": 7.2, "LAK": 6.6, "HSE06": 5.0}, "principal_values_MHz": {"r²SCAN": [6.1, 6.2, 9.3], "LAK": [5.5, 5.6, 8.8], "HSE06": [3.9, 4.0, 7.2]}}, {"nucleus": "⁶⁹Ga of atom 19", "neighbours": "O at 1.81, 1.87 and 1.92 Å; nearest metal Zn at 2.79 Å", "from_the_defect_Å": 2.84, "in_the_perfect_film": "O at 1.78, 1.83, 1.84 and 1.89 Å; nearest metal Zn at 2.81 Å", "moved_from_there_Å": 0.96, "spin_in_s,_p_and_d": {"r²SCAN": "0.134 0.117 0.004", "LAK": "0.140 0.119 0.002", "HSE06": "0.144 0.125 0.006"}, "isotropic_coupling_MHz": {"r²SCAN": 2621, "LAK": 2760, "HSE06": 2787}, "principal_values_MHz": {"r²SCAN": [2546, 2548, 2768], "LAK": [2679, 2681, 2918], "HSE06": [2707, 2709, 2945]}}, {"nucleus": "¹⁷O of atom 75", "neighbours_(and_how_many_O_each_metal_has)": "Ga at 1.87 Å (5 O), Zn at 1.92 Å (4 O), Zn at 1.95 Å (4 O)", "from_the_defect_Å": 5.95, "in_the_perfect_film": "Ga at 1.88 Å (5 O), Zn at 1.90 Å (4 O), Zn at 1.96 Å (4 O)", "moved_from_there_Å": 0.1, "spin_in_s,_p_and_d": {"r²SCAN": "0.009 0.063 0.000", "LAK": "0.009 0.067 0.000", "HSE06": "0.009 0.059 0.000"}, "isotropic_coupling_MHz": {"r²SCAN": -76, "LAK": -79, "HSE06": -75}, "principal_values_MHz": {"r²SCAN": [-64, -64, -101], "LAK": [-67, -67, -102], "HSE06": [-63, -63, -98]}}, {"nucleus": "¹⁷O of atom 142", "neighbours_(and_how_many_O_each_metal_has)": "Ga at 1.81 Å (3 O), Zn at 1.88 Å (4 O), Zn at 1.93 Å (5 O)", "from_the_defect_Å": 2.7, "in_the_perfect_film": "Ga at 1.78 Å (4 O), Zn at 1.89 Å (4 O), Zn at 1.92 Å (5 O)", "moved_from_there_Å": 0.36, "spin_in_s,_p_and_d": {"r²SCAN": "0.005 0.053 0.000", "LAK": "0.006 0.057 0.000", "HSE06": "0.006 0.052 0.000"}, "isotropic_coupling_MHz": {"r²SCAN": -48.2, "LAK": -49.9, "HSE06": -47.3}, "principal_values_MHz": {"r²SCAN": [-37.2, -37.4, -70.0], "LAK": [-38.9, -39.2, -71.5], "HSE06": [-36.3, -36.8, -69.0]}}, {"nucleus": "⁶⁷Zn of atom 63", "neighbours": "O at 1.92, 1.94, 2.08 and 2.30 Å; nearest metal Ga at 2.79 Å", "from_the_defect_Å": 5.45, "in_the_perfect_film": "O at 1.90, 1.92, 2.09 and 2.18 Å; nearest metal Zn at 2.75 Å", "moved_from_there_Å": 0.15, "spin_in_s,_p_and_d": {"r²SCAN": "0.003 0.012 0.030", "LAK": "0.002 0.012 0.029", "HSE06": "0.005 0.014 0.026"}, "isotropic_coupling_MHz": {"r²SCAN": 11.8, "LAK": 5.0, "HSE06": 18.3}, "principal_values_MHz": {"r²SCAN": [3.3, 13.4, 18.9], "LAK": [-3.5, 5.9, 12.5], "HSE06": [10.1, 18.9, 26.0]}}, {"nucleus": "⁶⁷Zn of atom 62", "neighbours": "O at 1.95, 1.97, 2.00 and 2.04 Å; nearest metal Ga at 2.97 Å", "from_the_defect_Å": 2.4, "in_the_perfect_film": "O at 1.95, 2.00, 2.01 and 2.01 Å; nearest metal Ga at 2.81 Å", "moved_from_there_Å": 0.13, "spin_in_s,_p_and_d": {"r²SCAN": "0.003 0.002 0.002", "LAK": "0.003 0.002 0.002", "HSE06": "0.003 0.002 0.001"}, "isotropic_coupling_MHz": {"r²SCAN": 13.0, "LAK": 11.7, "HSE06": 11.2}, "principal_values_MHz": {"r²SCAN": [12.2, 12.5, 14.1], "LAK": [11.0, 11.3, 12.9], "HSE06": [10.6, 10.8, 12.3]}}, {"nucleus": "⁶⁷Zn of atom 42", "neighbours": "O at 1.88, 1.90, 2.05 and 2.23 Å; nearest metal Zn at 3.01 Å", "from_the_defect_Å": 3.4, "in_the_perfect_film": "O at 1.89, 1.89, 2.08 and 2.21 Å; nearest metal Zn at 2.98 Å", "moved_from_there_Å": 0.07, "spin_in_s,_p_and_d": {"r²SCAN": "0.002 0.001 0.002", "LAK": "0.002 0.001 0.002", "HSE06": "0.002 0.001 0.001"}, "isotropic_coupling_MHz": {"r²SCAN": 10.9, "LAK": 8.9, "HSE06": 9.8}, "principal_values_MHz": {"r²SCAN": [10.1, 10.6, 11.9], "LAK": [8.1, 8.6, 10.0], "HSE06": [9.2, 9.5, 10.8]}}], "ESR_pattern's_standard_deviation_mT": {"whole": {"r²SCAN": 104.8, "LAK": 110.3, "HSE06": 111.4}, "without_the_nucleus_that_adds_most": {"r²SCAN": 1.8, "LAK": 1.4, "HSE06": 1.3}}, "run_times": ["r²SCAN single point with spin, and hyperfine couplings, in VASP (162 atoms): 1,056 s on 16 vCPUs (AMD EPYC).", "LAK single point with spin, and hyperfine couplings, in VASP (162 atoms): 1,592 s on 16 vCPUs (Intel Xeon).", "HSE06 single point with spin, and hyperfine couplings, in VASP (162 atoms): 3,961 s on 32 vCPUs (AMD EPYC)."]}